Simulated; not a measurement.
{"formula": "CaPb3", "space_group": "Pm-3m", "property": "electron–phonon coupling and superconductivity", "method": {"name": "An attempt at harmonic phonons and their coupling to the electrons by linear response in r²SCAN, without spin–orbit coupling", "program": "dft", "known_error": "In our tests, several metals that have been made had an imaginary phonon in PBEsol, and of the 48 that didn't, three had one in r²SCAN."}, "caution": "The crystal's structure or ground state is in some doubt; see the notes after the results.", "values": {"electron_phonon_coupling_lambda": null, "superconducting_temperature_K": null}, "structure": {"cell": {"a": 4.914}, "sites": [["Ca", "1a", 0, 0, 0], ["Pb", "3c", 0, 0.5, 0.5]], "relaxed_in": "r²SCAN", "starting_structure": "a measured one from the Crystallography Open Database"}, "ground_state": {"method": "r²SCAN", "program": "dft", "energy_above_hull_meV_per_atom": 0, "magnetic_order": "none"}, "notes_on_the_results": {"notes": ["No value is given. In r²SCAN it has an imaginary harmonic phonon, of 2.9i meV at Γ. The crystal may distort, or be held by its atoms' own motion, or the functional may be wrong. A mode this small can also come from too few k-points. Over the three modes of that frequency, Pb has 79% of the atoms' mean square displacement and Ca 21%. Of the mean square motion between Pb and its nearest neighbours (Ca and Pb), 38% is along the bonds and the rest across them. Spin–orbit coupling is left out, which may matter with Pb.", "The remaining notes are on the crystal's structure and ground state.", "Learned potentials relaxed some other structures of this formula and put them higher, and DFT didn't calculate them, so one may still be lower."]}, "run_times": {"this_property": ["r²SCAN single point (4 atoms, 5×5×5 k-mesh): 4 s on 4 vCPUs (Intel Xeon Platinum 8488C).", "r²SCAN relaxation, 2 runs (4 atoms, 2 steps): 4 s (500 k-points) and 15 s (2,048 k-points) on 4 vCPUs.", "r²SCAN DFPT electron–phonon coupling with its ground state, Boltzmann resistivity and Eliashberg equations, stopped early after an imaginary phonon (4 atoms, 9×9×9 k-mesh, 3×3×3 q-mesh): 86 s on 16 vCPUs (AMD EPYC).", "Together these used 24 vCPU-minutes."]}}